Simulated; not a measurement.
{"step": "CH* + O* → OH* + C*", "face": "Ir(100)", "about": "Part of a network of reactions for the thermal atomic layer deposition of Ir on itself. The slab was cut from the crystal at rev-vdW-DF2's lattice (a = 3.859 Å), and is 7.7 Å thick, with its lowest 60% of atoms held. In rev-vdW-DF2 its surface energy is 22% above that of the lowest face that was tried, (111). In rev-vdW-DF2's tests of this slab with Cl, CO and an adatom, a finer k-mesh than the energies' moved an energy of adsorption by up to 0.009 eV (0.5%), a wider cell (where the site was the same) by 0.02 eV (0.9%), and more held layers by 0.06 eV (3.3%), where the percentages are of those energies' mean size. This face is as it was cut. A real clean Ir(100) takes on a denser, nearly hexagonal top layer, which many adsorbates undo, and which wasn't calculated.", "method": "Plane-wave PAW DFT in our DFT code. rev-vdW-DF2 made the structures and vibrations, from starts that learned potentials proposed, and r²SCAN+rVV10, optB88-vdW and RPBE are single points on those structures. optB88-vdW is close kin to rev-vdW-DF2, so their agreement shows little, and RPBE has no dispersion, so it binds large fragments too weakly. A star marks what is adsorbed. Each fragment is alone in its cell on a clean face, where a film that grows is crowded and rough. Energies are electronic, with no zero-point energy unless they say so. The slab is Ir80, with its lowest 48 atoms held, in a cell of 1.19 nm² by 22.5 Å, with a dipole correction. Its k-mesh is 2×2 shifted for structures and 3×3 shifted for energies, which are extrapolated from a Gaussian smearing of 0.2 eV. Each energy had a search for lower electronic states. rev-vdW-DF2's also tested for a magnet, and the other methods have spin only where it found one. Wavenumbers are with the slab held still, so by the reduced mass the stretch of a bond to one of its atoms is too low, by up to about half where that atom is much the lighter. Reactants and products are each at their lowest found, and apart, from runs that aren't among those timed here. Atoms count as bonded within 1.22 times the sum of their covalent radii plus 0.1 Å, and hollows of different stacking aren't told apart.", "search": "The learned potential PET-MAD began 18 scans and 40 guesses with the bonds half made, and refined the lowest, which it also tried at 24 other places. Another learned potential climbed from 32 copies of the lowest tops. DFT tried 1 of the lowest paths, and a lower one may exist. Moves between sites and conformers are taken to be faster than the step. One calculator jumped between all these structures, which is the likely cause of any warning on its trajectory's energy.", "known_errors": ["Against 15 barriers of small molecules on Ru, Rh, Ir and NiAl, derived from measurements (three are those of functionals that match molecular beams, one of them RPBE), the mean absolute error was 0.41 eV (46% of the mean size) in rev-vdW-DF2, 0.50 (55%) in r²SCAN+rVV10, 0.35 (39%) in optB88-vdW and 0.16 (18%) in RPBE. On average rev-vdW-DF2 put the 7 from the gas 0.56 eV (77%) too low, the 5 splittings on the surface 0.29 eV (31%) too low and the 3 recombinations 0.28 eV (22%) too high. In rev-vdW-DF2, 29 differences between them of over 0.2 eV (0.87 on average) were 58% off, and 86% had the right sign. So rev-vdW-DF2 missed our pass mark (0.2 eV and 25%, with differences under 50% off and 85% right in sign). RPBE met it. Trends between faces are barely tested. No measured case had a halogen, a precursor or a large ligand, or was on Mo or a silicide.", "A random 162 steps were searched again on PET-MAD alone, about three times as hard and from another seed. In rev-vdW-DF2 its top was over 0.1 eV lower (about 14% of a typical barrier) in 24, and that much higher in 11. Only 10 of the lower ones were converged saddles that lead to the products, and those were at most 0.5 eV lower.", "As a test of the program alone, VASP made r²SCAN+rVV10 single points on the same structures for 1099 steps of smaller fragments without spin. Its barriers differed from our DFT code's by a mean 0.004 eV (0.6% of their mean size), and by at most 0.03."], "outcome": "The top is a saddle that was converged on DFT's forces, with a negative curvature along its mode. DFT relaxations from its two sides gave the structures before and after it. Those could stop at 0.05 eV/Å, so either may be a shelf and no true minimum.", "top_above_the_reactants_eV": {"rev-vdW-DF2": 1.48, "r²SCAN+rVV10": 1.55, "optB88-vdW": 1.44, "RPBE": 1.51, "range": "0.11 eV, 7% of their mean size (0.11 eV without RPBE)"}, "reaction_energy_eV": {"rev-vdW-DF2": 0.07, "r²SCAN+rVV10": 0.0, "optB88-vdW": 0.09, "RPBE": 0.06, "range": "0.09 eV, of values near zero (0.09 eV without RPBE)", "signs": "too near zero to tell"}, "rates": {"about": "By transition-state theory, at kT/h over the highest in free energy of the top and the two sides, with no tunnelling, diffusion or count of equivalent paths. Where two fragments meet, a constant is per site, and is to be multiplied by both coverages. The adsorbate's atoms vibrate harmonically on a rigid slab, with imaginary modes and those under 50 cm⁻¹ raised to that, which understates the entropy of what is loosely bound.", "°C": [200, 300, 400], "forward": {"rev-vdW-DF2_zero_point_change_to_the_top_eV": -0.1, "rev-vdW-DF2_prefactor_over_the_top_at_300_°C_per_s": "4.7e+12", "log10_rate_constant_per_s": {"rev-vdW-DF2": [-2.1, 0.5, 2.4], "r²SCAN+rVV10": [-2.8, -0.1, 1.8], "optB88-vdW": [-1.7, 0.9, 2.6], "RPBE": [-2.4, 0.3, 2.1], "range": [1.1, 1.0, 0.8], "range_without_RPBE": [1.1, 1.0, 0.8]}}, "backward": {"rev-vdW-DF2_zero_point_change_to_the_top_eV": -0.12, "rev-vdW-DF2_prefactor_over_the_top_at_300_°C_per_s": "3.6e+12", "log10_rate_constant_per_s": {"rev-vdW-DF2": [-1.2, 1.2, 2.9], "r²SCAN+rVV10": [-2.7, 0.0, 1.9], "optB88-vdW": [-0.5, 1.8, 3.4], "RPBE": [-1.5, 0.9, 2.7], "range": [2.2, 1.8, 1.5], "range_without_RPBE": [2.2, 1.8, 1.5]}}}, "in_rev-vdW-DF2": {"apart": {"CH*": "C to 4 Ir", "O*": "O to 2 Ir", "C*": "C to 4 Ir", "OH*": "O to 2 Ir"}, "along_the_path": {"before": {"eV_against_the_top_on_the_structures_mesh": -1.42, "parting_C1–H2_Å": 1.1, "forming_H2–O3_Å": 4.22, "bonded": "C to 4 Ir; O to 2 Ir"}, "top": {"eV_against_the_top_on_the_structures_mesh": 0.0, "parting_C1–H2_Å": 1.31, "forming_H2–O3_Å": 1.27, "bonded": "C to 2 Ir; O to 2 Ir"}, "after": {"eV_against_the_top_on_the_structures_mesh": -1.37, "parting_C1–H2_Å": 3.56, "forming_H2–O3_Å": 0.98, "bonded": "C to 4 Ir; O to 2 Ir"}}, "at_the_top": {"bonds_to_the_slab_Å": {"C1–Ir(s)": [1.9, 1.9], "O3–Ir(s)": [2.02, 2.02]}, "own_bonds_Å": {"C1–H2": 1.31}, "bader_charge_e": -0.86, "bader_charges_e": {"C1": -0.45, "H2": 0.39, "O3": -0.81}, "work_function_eV": {"clean": 5.81, "with_it": 5.84}, "d_band_centre_of_the_bonded_atoms_when_clean_eV": -2.02, "largest_move_of_a_slab_atom_Å": 0.15, "wavenumbers_cm-1": "1364i 256 359 489 516 538 660 1048 1468", "structure_Å": "C1 0.00 0.00 1.35; H2 0.00 -1.19 1.90; O3 0.00 -2.40 1.51; Ir(s) -1.43 0.30 0.13; Ir(s) 1.43 0.30 0.13; Ir(s) -1.43 -2.50 0.09; Ir(s) 1.43 -2.50 0.09"}}, "run_times": ["a search for a fragment's poses with the learned potential PET-MAD (82 atoms): 129 s on 16 vCPUs (AMD EPYC).", "a search for a step's saddles with the learned potential PET-MAD (83 atoms): 2,166 s on 16 vCPUs (AMD EPYC).", "rev-vdW-DF2 search for a saddle and its ends in our DFT code, with the learned potential PET-MAD choosing the steps (83 atoms): 659 s on 16 vCPUs (AMD EPYC).", "rev-vdW-DF2 relaxation of a slab in our DFT code (80 atoms): 58 s on 16 vCPUs (Intel Xeon).", "rev-vdW-DF2 single point on a slab in our DFT code, with a search for lower electronic states, 3 runs (80 to 83 atoms): 42 to 1,296 s each on 16 vCPUs (AMD EPYC, Intel Xeon).", "r²SCAN+rVV10 single point on a slab in our DFT code, with a search for lower electronic states, 2 runs (80 to 83 atoms): 184 to 704 s each on 16 vCPUs (AMD EPYC, Intel Xeon).", "optB88-vdW single point on a slab in our DFT code, with a search for lower electronic states, 2 runs (80 to 83 atoms): 64 to 99 s each on 16 vCPUs (AMD EPYC, Intel Xeon).", "RPBE single point on a slab in our DFT code, with a search for lower electronic states, 2 runs (80 to 83 atoms): 84 to 103 s each on 16 vCPUs (Intel Xeon).", "searches for saddles and their ends with a learned potential, and not DFT (83 atoms): 17 s on one shared H100.", "rev-vdW-DF2 force constants of an adsorbate by finite differences in our DFT code (83 atoms): 332 s on 16 vCPUs (AMD EPYC)."]}